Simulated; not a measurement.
{"formula": "GaCr5S8", "space_group": "Cm", "property": "magnetic ordering temperature, exchange couplings and magnons", "method": {"name": "r²SCAN fit to collinear orders' energies, with a classical Monte Carlo", "program": "The DFT code and UppASD 6.0.2", "known_error": "On insulators in our tests, it came within a quarter of the measured ordering temperature for 8 of 17, and was mostly too high."}, "notes": ["The couplings are from the energies of collinear orders, with the relaxed crystal held. 24 runs were made, in cells of up to 28 atoms. The k-meshes have 24 to 60 points.", "The magnons are from linear spin-wave theory without anisotropy.", "The Curie–Weiss temperature is much rougher than an ordering temperature, and can have the wrong sign where couplings compete.", "A coupling's neighbours are the number of such pairs that an atom of its first site has, on average.", "With the same couplings, quantum spins S would have mean-field and Curie–Weiss temperatures (S + 1)/S times as large as these classical ones.", "For Cr, Mn, Fe and Ni, r²SCAN's couplings are about 1.2 to 2.2 times too strong (judging by Alaei et al., arXiv:2504.15764). Classical spins order too low, which partly hides that in the temperature.", "An element's sites are numbered as they come in the structure.", "The remaining notes are on the crystal's structure and ground state.", "r²SCAN can choose the wrong magnetic order, or give one to a crystal that really has none."], "caution": "Some of these results are doubtful; see the notes after them.", "values": {"neel_temperature_K": 127, "mean_field_temperature_K": 238, "curie_weiss_temperature_K": -16, "model_keeps_the_order": true, "magnon_bandwidth_meV": 60, "fastest_magnon_speed_km_per_s": 7.0, "slowest_magnon_speed_km_per_s": 5.6, "mean_spins_with_what_they_induce_μB": {"Cr1": 3.0, "Cr2": 3.0, "Cr3": 3.0, "Cr4": 3.0, "Cr5": 3.0}, "chief_couplings": [{"pair": "Cr1–Cr2", "distance_Å": 2.92, "neighbours": 1, "spins": "opposed", "J_meV": -34.3}, {"pair": "Cr1–Cr2", "distance_Å": 4.53, "neighbours": 2, "spins": "opposed", "J_meV": 1.6}, {"pair": "Cr4–Cr5", "distance_Å": 2.98, "neighbours": 1, "spins": "opposed", "J_meV": -17.8}, {"pair": "Cr4–Cr5", "distance_Å": 4.57, "neighbours": 2, "spins": "opposed", "J_meV": 2.4}, {"pair": "Cr3–Cr5", "distance_Å": 3.26, "neighbours": 2, "spins": "opposed", "J_meV": -15.0}, {"pair": "Cr2–Cr4", "distance_Å": 3.41, "neighbours": 2, "spins": "parallel", "J_meV": 12.7}, {"pair": "Cr1–Cr3", "distance_Å": 3.46, "neighbours": 2, "spins": "parallel", "J_meV": 4.1}, {"pair": "Cr1–Cr1", "distance_Å": 3.46, "neighbours": 2, "spins": "parallel", "J_meV": 2.9}, {"pair": "Cr2–Cr2", "distance_Å": 3.46, "neighbours": 2, "spins": "parallel", "J_meV": 1.3}, {"pair": "Cr3–Cr3", "distance_Å": 3.46, "neighbours": 2, "spins": "parallel", "J_meV": -4.6}, {"pair": "Cr4–Cr4", "distance_Å": 3.46, "neighbours": 2, "spins": "parallel", "J_meV": 11.9}, {"pair": "Cr5–Cr5", "distance_Å": 3.46, "neighbours": 2, "spins": "parallel", "J_meV": 9.7}, {"pair": "Cr1–Cr5", "distance_Å": 3.68, "neighbours": 2, "spins": "opposed", "J_meV": -1.7}, {"pair": "Cr3–Cr4", "distance_Å": 4.36, "neighbours": 2, "spins": "parallel", "J_meV": 0.45}, {"pair": "Cr1–Cr4", "distance_Å": 4.4, "neighbours": 2, "spins": "parallel", "J_meV": 2.9}, {"pair": "Cr2–Cr5", "distance_Å": 4.47, "neighbours": 2, "spins": "parallel", "J_meV": 2.9}]}, "structure": {"cell": {"a": 17.954, "b": 3.462, "c": 8.618, "beta": 104.85}, "sites": [["Ga", "2a", 0, 0, 0], ["Cr", "2a", 0.115, 0, 0.4338], ["Cr", "2a", 0.1575, 0, 0.7844], ["Cr", "2a", 0.4505, 0, 0.4524], ["Cr", "2a", 0.7489, 0, 0.1205], ["Cr", "2a", 0.8, 0, 0.4783], ["S", "2a", 0.0287, 0, 0.6006], ["S", "2a", 0.2178, 0, 0.3006], ["S", "2a", 0.2798, 0, -0.0369], ["S", "2a", 0.3701, 0, 0.6326], ["S", "2a", 0.5406, 0, 0.2807], ["S", "2a", 0.6233, 0, 0.9429], ["S", "2a", 0.6938, 0, 0.6114], ["S", "2a", 0.8784, 0, 0.2949]], "relaxed_in": "r²SCAN", "starting_structure": "a guess, made by putting other elements into another crystal's structure, and relaxing or resizing it with learned potentials"}, "ground_state": {"method": "r²SCAN", "program": "dft", "energy_above_hull_meV_per_atom": 63, "magnetic_order": "antiferromagnetic"}, "notes_on_the_results": {"notes": ["They are fitted to E = −Σ J e·e over pairs of unit vectors, so a positive J favours parallel spins. There are 17 couplings, out to 4.6 Å, which take in those of longer bonds. Of the couplings, 1 is too small to tell from none, and taken as none. The model lacks a coupling between spins two steps apart along a row of neighbours, at 6.9 Å, which no order in a merely doubled cell can show. The fit misses the energies by 0.25 meV per spin, where those energies span 45 meV per spin.", "All of one atom's couplings add up to: Cr1 +54.2, Cr2 +65.1, Cr3 +29.9, Cr4 +69.1, Cr5 +71.6 meV. In such a sum each counts as positive where it favours this order. In the model, parallel spins lie 31 meV per spin above this order, with the structure held.", "In the model this order is stable against every small turn, so no spiral, canting or other order lies lower. But the coupling that the model lacks, two steps along a row, can turn such an order into a spiral, and usually lowers the ordering temperature. So a spiral isn't ruled out for the crystal.", "The remaining notes are on the crystal's structure and ground state.", "The crystal's relaxation moved far from the starting structure.", "The crystal lies 63 meV per atom above another structure of this formula, one built by analogy with a form of CuGaCr₄S₈, in space group F-43m.", "Against the structure on which the magnetic orders were first compared, the lowest one's relaxation strains the crystal by up to 1.2% and shifts atoms by up to 0.10 Å.", "Without a U, the gap in r²SCAN of a compound with moments on an open d shell can be several times too narrow."]}, "run_times": {"this_property": ["r²SCAN single point, 12 runs (28 atoms, spin-polarised): from 14 s (40 k-points) to 26 s (24 k-points) on 16 vCPUs (AMD EPYC), summing to 3.9 min.", "r²SCAN single point, 12 runs (14 atoms, 60 k-points, spin-polarised): 18 to 26 s each on 4 vCPUs (AMD EPYC), summing to 4.6 min.", "UppASD, classical Heisenberg Monte Carlo temperature scan with the model's ground state and spin waves (10 spins and 50 couplings per cell, supercells of some thousands of spins): 25 s on 16 vCPUs (AMD EPYC).", "Together these used 88 vCPU-minutes."]}}